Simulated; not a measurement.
{"formula": "CaPdF6", "space_group": "P-31c", "property": "infrared spectrum", "method": {"name": "r²SCAN, from the harmonic vibrations at Γ and the Born charges", "program": "dft", "known_error": "In our tests of r²SCAN on 200 measured infrared and Raman lines of 41 crystals, half of the frequencies were within 1.6% and nine in ten within 7%, soft ones worst, but no intensity was compared with a measurement."}, "notes": ["By symmetry, the optical modes are 3A1g + 7Eg, seen in Raman spectra alone; 4A2u + 8Eu, seen in infrared spectra alone; and 4A1u + 4A2g, seen in neither.", "Only a few kinds of bond are examined in naming a mode's motion, so it may also stretch others.", "The lines are at their harmonic, transverse frequencies. Stability away from Γ wasn't calculated. Intensities are areas, averaged over directions and for a mole of the formula as it's written. A relative one has the largest as 100, and is null where symmetry forbids the line. Brackets give the direction of the field that is absorbed. Only the main shares of the kinetic energy are given.", "The remaining notes are on the crystal's structure and ground state.", "In our tests on compounds of Rh, Ir, Pd, Pt or Au with oxygen or a halogen, the gap in r²SCAN was typically 30 to 50% narrower than HSE06's, which may itself be too wide."], "caution": "Some of these results are doubtful; see the notes after them.", "structure": {"cell": {"a": 5.138, "c": 9.857}, "sites": [["Ca", "2c", "1/3", "2/3", 0.25], ["Pd", "2b", 0, 0, 0], ["F", "12i", 0.0085, 0.3055, 0.6139]], "relaxed_in": "r²SCAN", "starting_structure": "a calculated one from the Alexandria database"}, "values": {"infrared_active_lines": 12, "strongest_line_cm-1": 582, "its_intensity_km_per_mol": 534, "total_intensity_km_per_mol": 2057, "highest_polar_longitudinal_frequency_cm-1": 663, "lines": [{"frequency_cm-1": 80, "symmetry": "Eg", "relative_intensity": null, "raman_active": true, "kinetic_energy": "F 83%, Ca 17%", "motion": "turns PdF₆ groups"}, {"frequency_cm-1": 86, "symmetry": "Eu (⊥ c)", "relative_intensity": 0, "raman_active": false, "kinetic_energy": "F 51%, Pd 49%", "motion": "shifts PdF₆ groups"}, {"frequency_cm-1": 98, "symmetry": "A2g", "relative_intensity": null, "raman_active": false, "kinetic_energy": "F 79%, Ca 21%", "motion": "turns PdF₆ groups"}, {"frequency_cm-1": 107, "symmetry": "Eg", "relative_intensity": null, "raman_active": true, "kinetic_energy": "F 99%", "motion": "turns PdF₆ groups"}, {"frequency_cm-1": 118, "symmetry": "A1u", "relative_intensity": null, "raman_active": false, "kinetic_energy": "Pd 50%, F 50%", "motion": "shifts PdF₆ groups"}, {"frequency_cm-1": 177, "symmetry": "A1g", "relative_intensity": null, "raman_active": true, "kinetic_energy": "F 100%", "motion": "turns PdF₆ groups"}, {"frequency_cm-1": 181, "symmetry": "Eg", "relative_intensity": null, "raman_active": true, "kinetic_energy": "Ca 51%, F 49%"}, {"frequency_cm-1": 185, "symmetry": "A2u (∥ c)", "relative_intensity": 22, "raman_active": false, "kinetic_energy": "Ca 49%, F 49%"}, {"frequency_cm-1": 187, "symmetry": "Eu (⊥ c)", "relative_intensity": 37, "raman_active": false, "kinetic_energy": "Ca 57%, F 37%"}, {"frequency_cm-1": 201, "symmetry": "A2g", "relative_intensity": null, "raman_active": false, "kinetic_energy": "F 87%", "motion": "bends PdF₆ groups"}, {"frequency_cm-1": 221, "symmetry": "Eu (⊥ c)", "relative_intensity": 0, "raman_active": false, "kinetic_energy": "F 92%", "motion": "bends PdF₆ groups"}, {"frequency_cm-1": 242, "symmetry": "Eu (⊥ c)", "relative_intensity": 3, "raman_active": false, "kinetic_energy": "F 80%", "motion": "bends PdF₆ groups"}, {"frequency_cm-1": 246, "symmetry": "Eg", "relative_intensity": null, "raman_active": true, "kinetic_energy": "F 100%", "motion": "bends PdF₆ groups"}, {"frequency_cm-1": 253, "symmetry": "A1g", "relative_intensity": null, "raman_active": true, "kinetic_energy": "F 100%", "motion": "bends PdF₆ groups"}, {"frequency_cm-1": 268, "symmetry": "A2u (∥ c)", "relative_intensity": 2, "raman_active": false, "kinetic_energy": "F 80%, Pd 20%", "motion": "bends PdF₆ groups"}, {"frequency_cm-1": 280, "symmetry": "Eg", "relative_intensity": null, "raman_active": true, "kinetic_energy": "F 70%, Ca 30%", "motion": "bends PdF₆ groups"}, {"frequency_cm-1": 284, "symmetry": "A1u", "relative_intensity": null, "raman_active": false, "kinetic_energy": "F 85%, Pd 15%", "motion": "bends PdF₆ groups"}, {"frequency_cm-1": 287, "symmetry": "A1u", "relative_intensity": null, "raman_active": false, "kinetic_energy": "F 93%", "motion": "bends PdF₆ groups"}, {"frequency_cm-1": 306, "symmetry": "Eu (⊥ c)", "relative_intensity": 1, "raman_active": false, "kinetic_energy": "F 84%, Pd 16%", "motion": "bends PdF₆ groups"}, {"frequency_cm-1": 310, "symmetry": "A2u (∥ c)", "relative_intensity": 33, "raman_active": false, "kinetic_energy": "F 58%, Ca 35%", "motion": "bends PdF₆ groups"}, {"frequency_cm-1": 325, "symmetry": "Eu (⊥ c)", "relative_intensity": 34, "raman_active": false, "kinetic_energy": "F 71%, Ca 15%", "motion": "bends PdF₆ groups"}, {"frequency_cm-1": 329, "symmetry": "A2g", "relative_intensity": null, "raman_active": false, "kinetic_energy": "Ca 61%, F 39%"}, {"frequency_cm-1": 560, "symmetry": "Eg", "relative_intensity": null, "raman_active": true, "kinetic_energy": "F 99%", "motion": "stretches Pd–F antisymmetrically"}, {"frequency_cm-1": 561, "symmetry": "Eg", "relative_intensity": null, "raman_active": true, "kinetic_energy": "F 100%", "motion": "stretches Pd–F antisymmetrically"}, {"frequency_cm-1": 576, "symmetry": "Eu (⊥ c)", "relative_intensity": 62, "raman_active": false, "kinetic_energy": "F 70%, Pd 30%", "motion": "stretches Pd–F antisymmetrically"}, {"frequency_cm-1": 582, "symmetry": "Eu (⊥ c)", "relative_intensity": 100, "raman_active": false, "kinetic_energy": "F 71%, Pd 29%", "motion": "stretches Pd–F antisymmetrically"}, {"frequency_cm-1": 587, "symmetry": "A2u (∥ c)", "relative_intensity": 90, "raman_active": false, "kinetic_energy": "F 69%, Pd 31%", "motion": "stretches Pd–F antisymmetrically"}, {"frequency_cm-1": 591, "symmetry": "A1g", "relative_intensity": null, "raman_active": true, "kinetic_energy": "F 100%", "motion": "stretches Pd–F symmetrically"}, {"frequency_cm-1": 598, "symmetry": "A2g", "relative_intensity": null, "raman_active": false, "kinetic_energy": "F 95%", "motion": "stretches Pd–F symmetrically"}, {"frequency_cm-1": 658, "symmetry": "A1u", "relative_intensity": null, "raman_active": false, "kinetic_energy": "F 73%, Pd 27%", "motion": "stretches Pd–F antisymmetrically"}]}, "ground_state": {"method": "r²SCAN", "program": "dft", "energy_above_hull_meV_per_atom": 0, "magnetic_order": "none"}, "notes_on_the_results": {"notes": ["The second strongest line, at 587 cm⁻¹, is 90% as strong as the strongest, so a small error could make them change places.", "The Born charges, as means over directions and each element's atoms, are 2.73 for Ca, 2.93 for Pd and −0.94 for F. A line's dipole needn't follow from the mean Born charges, since their principal values run from −1.93 to −0.43 for F."]}, "run_times": {"this_property": ["r²SCAN DFPT Γ-point phonons, permittivity and Born charges with their ground state (16 atoms, 75 k-points, further k-points of its own for the field's response): 43 s on 16 vCPUs (Intel Xeon)."]}}